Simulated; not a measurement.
{"formula": "La7Bi", "space_group": "Fm-3m", "property": "Bader charges", "method": {"name": "r²SCAN, with Bader's analysis of the density", "program": "our DFT code", "known_error": "In our tests on over 100 crystals, our DFT code's and VASP's mean charges of an element differed by 0.01 e in the median, and by about 0.3 e at most, in perchlorates, where our DFT code's match a calculation with all the electrons."}, "notes": ["Sites are numbered by element in the order of the structure's list, and are given only where an element's atoms differ by 0.05 e or more.", "A Bader charge is not an oxidation state: in a salt it's usually smaller, and in an alloy it also counts how the atoms share the space.", "Our own script averages the atoms' charges, and gives any maximum of the density on a bond between two like atoms of a non-metal or metalloid to those atoms.", "Electrons between the atoms, as in an electride, count as an atom's unless the density has a maximum there.", "The values leave out spin–orbit coupling."], "values": {"mean_charges_e": {"La": 0.24, "Bi": -1.67}, "charges_of_unlike_sites_e": {"La1": -0.11, "La2": 0.3}, "mean_basin_volumes_Å3": {"La": 32.8, "Bi": 43.7}}, "structure": {"cell": {"a": 10.3}, "sites": [["La", "4a", 0, 0, 0], ["La", "24d", 0, 0.25, 0.25], ["Bi", "4b", 0.5, 0.5, 0.5]], "relaxed_in": "r²SCAN", "starting_structure": "a calculated one from the Alexandria database"}, "ground_state": {"method": "r²SCAN", "program": "our DFT code", "energy_above_hull_meV_per_atom": 66, "magnetic_order": "none"}, "run_times": {"this_property": ["Our DFT code, r²SCAN single point with Bader charges (8 atoms, 7×7×7 k-mesh): 19 s on 4 vCPUs (AMD EPYC)."]}}